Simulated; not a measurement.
{"formula": "CuInMo2O8", "space_group": "C2/c", "property": "electronic permittivity and Born charges", "method": {"name": "HSE06 perturbation theory, with the ions held, on the structure from r²SCAN", "program": "dft", "known_error": "In our tests of HSE06 on 19 crystals without moments, the electronic permittivity was typically 2% from the measured one, and at worst 35% too low."}, "notes": ["The indices and the reflectance, at normal incidence, hold well below the gap and above the vibrations, and the polarisability is by Clausius and Mossotti's relation. A single permittivity is a mean over directions, and the single index and the reflectance follow from the mean electronic permittivity. The principal indices are listed lowest first, and the birefringence is their spread.", "Tensors have x along a and y in the plane of a and b, and a Born tensor is that of the atom at its site's listed position, with a row for each direction of the field. An element's sites are numbered in the structure's order.", "The structure's stability wasn't tested in HSE06.", "The remaining notes are on the crystal's structure and ground state.", "r²SCAN puts Cu's and Ag's filled d levels too high, so such a compound's gap is typically 0.8 to 1.5 eV too narrow, and can close."], "caution": "Some of these results are doubtful; see the notes after them.", "structure": {"cell": {"a": 9.552, "b": 11.612, "c": 4.94, "beta": 91.05}, "sites": [["Cu", "4e", 0, 0.1559, 0.25], ["In", "4e", 0, 0.6571, 0.25], ["Mo", "8f", 0.2398, 0.0915, 0.7515], ["O", "8f", 0.1175, 0.1883, 0.5927], ["O", "8f", 0.1299, 0.3152, 0.1018], ["O", "8f", 0.1456, 0.4489, 0.5556], ["O", "8f", 0.1397, 0.0518, 0.0567]], "relaxed_in": "r²SCAN", "starting_structure": "a measured one from the Crystallography Open Database"}, "values": {"electronic_permittivity": 7.17, "refractive_index": 2.68, "principal_refractive_indices": [2.428, 2.687, 2.898], "birefringence": 0.47, "reflectance_below_the_gap": 0.208, "electronic_polarisability_Å3_per_formula_unit": 22.0, "electronic_permittivity_tensor": [[7.58, 0, 0.54], [0, 5.9, 0], [0.54, 0, 8.04]], "born_charges_e": [{"site": "Cu", "mean": 0.83, "tensor": [[0.78, 0, -0.47], [0, 1.13, 0], [-0.17, 0, 0.58]]}, {"site": "In", "mean": 4.45, "tensor": [[5.51, 0, 0.39], [0, 3.9, 0], [0.35, 0, 3.94]]}, {"site": "Mo", "mean": 6.49, "tensor": [[5.76, 0.99, -0.05], [0.64, 5.79, -0.57], [0.63, 0.72, 7.92]]}, {"site": "O1", "mean": -1.97, "tensor": [[-1.93, 1.03, -0.26], [1.21, -2.46, 0.55], [-0.8, 0.68, -1.53]]}, {"site": "O2", "mean": -2.37, "tensor": [[-3.13, -1.64, -1.32], [-1.26, -1.91, -0.71], [-1.51, -0.96, -2.07]]}, {"site": "O3", "mean": -2.64, "tensor": [[-2.68, -0.48, 1.13], [-0.4, -1.96, -0.65], [0.87, -0.66, -3.27]]}, {"site": "O4", "mean": -2.15, "tensor": [[-1.17, -0.09, 0.54], [-0.23, -1.97, 1.4], [0.72, 1.7, -3.31]]}]}, "ground_state": {"method": "r²SCAN", "program": "dft", "energy_above_hull_meV_per_atom": 0, "magnetic_order": "none"}, "notes_on_the_results": {"notes": ["Where the gap without exact exchange is narrow or closed, as it is here, HSE06's electronic permittivity can be far off."]}, "run_times": {"this_property": ["HSE06 single point (24 atoms, 30 k-points): 28 s on 16 vCPUs (AMD EPYC).", "HSE06 DFPT permittivity and Born charges with their ground state (24 atoms, 30 k-points, further k-points of its own for the field's response): 3.2 min on 32 vCPUs (AMD EPYC).", "Together these used 1.8 vCPU-hours."]}}